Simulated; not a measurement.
{"material": "amorphous Al₉₂Hf₈ oxynitride with 50% N", "nominal_atomic_percent": {"Al": 41.22, "Hf": 3.58, "N": 27.6, "O": 27.6}, "how_its_cells_were_made": "The learned potential PET-MAD-S 1.6 cooled 6 melts of about 100 atoms (starting temperature 3400 to 3900 K) at 75 to 86 K/ps, with its pressure corrected to DFT's, to 45% of their starting temperature, and then to 300 K in a few ps. VASP, in r²SCAN+rVV10 without spin, then relaxed each glass's atoms and volume at 0 K. Springs kept the hot anions from pairing. So fast a quench leaves more disorder than a real glass has, and the composition may really crystallise or unmix.", "cell": "Number 4 of 6. One cell's values scatter about the glass's.", "atoms_in_the_cell": {"Al": 41, "Hf": 3, "N": 27, "O": 27}, "structure": {"method": "A learned potential's quench, last relaxed in r²SCAN+rVV10 by our DFT code.", "cubic_cell_side_angstrom": 10.376, "positions_angstrom": {"Al": [[0.37, 4.02, 0.39], [6.17, 9.23, 0.4], [1.89, 5.03, 6.17], [10.22, 5.39, 4.72], [3.71, 0.87, 9.69], [0.02, 6.93, 9.82], [3.03, 5.89, 3.8], [2.54, 3.4, 2.05], [9.48, 2.98, 2.89], [9.58, 1.51, 9.5], [9.74, 4.79, 7.7], [6.81, 1.6, 4.19], [0.1, 7.67, 7.07], [9.24, 9.38, 1.23], [4.17, 3.63, 8.12], [2.06, 9.72, 8.46], [9.58, 2.64, 5.65], [3.89, 3.1, 5.06], [4.23, 10.26, 4.33], [2.96, 5.85, 10.19], [9.03, 8.09, 4.47], [9.75, 0.29, 3.65], [5.19, 8.97, 8.2], [1.31, 0.97, 1.18], [5.49, 6.26, 9.96], [0.55, 6.87, 2.22], [4.62, 6.21, 6.98], [1.94, 0.68, 5.52], [3.04, 8.13, 6.19], [6.93, 9.0, 3.37], [6.38, 8.87, 5.95], [5.51, 3.69, 3.15], [10.17, 0.08, 6.64], [4.52, 0.87, 1.78], [1.63, 2.43, 7.96], [6.69, 3.79, 6.3], [2.21, 9.1, 3.22], [4.26, 7.76, 2.23], [8.37, 9.25, 8.73], [7.18, 3.93, 9.01], [6.17, 6.26, 4.39]], "Hf": [[8.09, 5.23, 1.54], [7.19, 1.3, 7.81], [7.45, 1.59, 1.12]], "N": [[9.5, 7.85, 8.58], [2.25, 7.3, 2.76], [5.29, 0.46, 0.17], [9.15, 0.47, 8.08], [3.88, 9.67, 2.58], [6.8, 9.63, 7.61], [1.5, 0.68, 7.32], [4.83, 8.02, 6.7], [7.22, 7.7, 4.73], [6.07, 10.21, 4.59], [0.15, 1.15, 5.09], [6.96, 5.27, 10.26], [7.85, 9.76, 0.14], [0.25, 5.88, 6.52], [5.89, 3.08, 7.87], [5.76, 3.02, 4.88], [2.68, 9.41, 5.0], [2.94, 3.61, 6.66], [8.63, 3.41, 1.31], [8.41, 1.48, 3.13], [3.68, 4.11, 3.35], [4.24, 5.49, 8.7], [9.27, 3.93, 4.43], [9.91, 8.85, 5.81], [8.75, 9.22, 3.03], [7.89, 2.28, 9.52], [5.83, 2.04, 2.37]], "O": [[6.06, 8.33, 1.95], [1.74, 6.99, 9.92], [6.63, 5.13, 3.04], [2.09, 0.07, 10.13], [3.82, 10.01, 8.38], [10.26, 5.39, 1.52], [10.07, 7.85, 1.0], [1.83, 8.24, 7.49], [3.36, 1.45, 4.73], [9.97, 0.63, 0.67], [5.64, 8.0, 9.59], [3.0, 1.77, 1.44], [0.79, 2.77, 2.03], [9.84, 6.74, 3.67], [2.22, 4.44, 0.62], [1.54, 5.03, 4.39], [5.86, 5.44, 5.96], [0.12, 3.24, 7.12], [7.87, 2.11, 6.06], [10.14, 5.12, 9.4], [4.26, 6.52, 0.88], [0.63, 2.58, 9.61], [3.22, 2.4, 8.97], [3.11, 6.32, 5.88], [8.02, 4.5, 7.47], [4.62, 6.82, 3.73], [0.96, 10.26, 2.66]]}}, "density": {"method": "The volume that VASP's r²SCAN+rVV10 gave after the learned potential's quench.", "known_error": "It was 4% from the measured density (root mean square) in 45 oxide glasses and dense films.", "g_per_cm3": 3.64}, "thermal_conductivity": {"method": "Calculated by the harmonic theory of Allen and Feldman, in r²SCAN+rVV10 without spin, by our plane-wave PAW DFT code. That relaxed the cell's atoms again at its volume, to 0.003 eV/Å, and found its force constants by perturbation theory, at 500 eV and Γ. They were interpolated to 4×4×4 wavevectors, with the long-ranged forces of the Born charges. A mode's diffusivity sums its couplings to the others by the heat flux, and we gave that sum's delta function a Gaussian's standard deviation of 1.6 meV, which is four spacings of the lower half of the modes. The modes have Bose–Einstein statistics, and the structure is frozen at every temperature. Anharmonicity, the long free paths of sound waves, any electrons' heat and a film's interfaces are left out.", "known_error": "It usually reads low, and it failed its check on films. For about 55 bulk oxide glasses at room temperature, it gave a median 0.8 of the measured value, and 0.65 to 1.1 for eight in ten. About a quarter of those were measured as diffusivities, which we multiplied by our own heat capacities. For 19 oxide and nitride films the median was 0.8 too, but that range was 0.5 to 1.6, and it predicted the changes between one laboratory's films no better than assuming none. In–Zn and In–Ga–Zn oxides read 0.45 to 0.75, and no oxide of Hf or Zr could be checked. Other temperatures are nearly unchecked, and the cold values can be much lower still, as Si₃N₄'s was at 100 K.", "at_300_k_w_per_m_k": 1.31, "along_x_y_and_z_at_300_k_w_per_m_k": [1.26, 1.33, 1.36], "by_temperature_w_per_m_k": {"100 K": 0.476, "150 K": 0.779, "200 K": 1.01, "250 K": 1.19, "300 K": 1.31, "400 K": 1.48, "500 K": 1.57, "600 K": 1.63}}, "dielectric_response": {"method": "Perturbation theory in r²SCAN+rVV10 by our DFT code, on a shifted 2×2×2 mesh, with the ions' part from the harmonic modes at Γ. One soft mode can dominate that part in a cell.", "known_error": "These weren't themselves checked against measurements. In 356 oxide cells both constants were a median 2% above those of a method in VASP, whose static constant erred by about 25% against measured oxides. That one was 1.6 to 1.8 times too high for five of nine films with much La or Zr, and only 0.4 to 0.6 of the four highest measured constants, those of Nb₂O₅, SrTa₂O₆, LaLuO₃ and a bismuth borate.", "electronic_dielectric_constant": 3.71, "static_dielectric_constant": 9.66, "mean_born_charges_e": {"Al": 2.65, "Hf": 3.99, "N": -2.39, "O": -2.08}}, "run_times": ["r²SCAN+rVV10 relaxation, perturbation theory with a field and Allen–Feldman sums in our DFT code (98 atoms): 359 s on 16 vCPUs (AMD EPYC)."]}